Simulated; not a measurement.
{"step": "HCOOH* → CHOH* + O*", "covered_by": "F*, 12 in the cell, or 11.8 a nm²", "face": "Ru(0001)", "about": "Part of a network of reactions for the thermal atomic layer deposition of Ru on itself. The slab was cut from the crystal at rev-vdW-DF2's lattice (a = 2.711, c = 4.276 Å), and is 6.4 Å thick, with its lowest 50% of atoms held. In rev-vdW-DF2's tests of this slab with Cl, CO and an adatom, a finer k-mesh than the energies' moved an energy of adsorption by up to 0.01 eV (0.5%), a wider cell (where the site was the same) by 0.01 eV (0.6%), and more held layers by 0.07 eV (3.3%), where the percentages are of those energies' mean size.", "method": "Plane-wave PAW DFT in our DFT code. rev-vdW-DF2 made the structures and vibrations, from starts that learned potentials proposed, and r²SCAN+rVV10, optB88-vdW and RPBE are single points on those structures. optB88-vdW is close kin to rev-vdW-DF2, so their agreement shows little. RPBE has no dispersion, so it binds large fragments too weakly, to the slab and to each other. A star marks what is adsorbed. Energies are electronic, with no zero-point energy unless they say so. PET-MAD ran with D3 dispersion. The slab is Ru64, with its lowest 32 atoms held, in a cell of 1.02 nm² by 22.5 Å, with a dipole correction. Its k-mesh is 2×2 shifted for structures and 3×3 shifted for energies, which are extrapolated from a Gaussian smearing of 0.2 eV. Each energy had a search for lower electronic states. rev-vdW-DF2's also tested for a magnet, and the other methods have spin only where it found one. In a bond or a structure the slab's atoms are marked (s) and the layer's (l), and z is from the slab's highest atom under the layer alone. Atoms count as bonded within 1.22 times the sum of their covalent radii plus 0.1 Å, and hollows of different stacking aren't told apart. Wavenumbers are with the slab held still, so by the reduced mass the stretch of a bond to one of its atoms is too low, by up to about half where that atom is much the lighter. The layer is held still too, so the stretch of a heavy atom's bond to one of its light atoms can be several times too low. The layer's copies are spectators, and whatever the equation names is added to them. Every structure has that same count, which stay whole on the slab but are arranged anew, and its energy is taken against the layer alone, as its own search arranged it, which needn't be the lowest way. What is added can squeeze the spectators into the rest of a small cell, which can cost more than on a wide face at this coverage. Only a metal atom that is added, bare or in a complex, may bond to spectators, and not if one of its ligands is their like. Any other bond to one counts as another species, and so as another step. Whether such a layer would form, or last at a process's temperature, isn't tested here. Each reactant and product is at its lowest found, in a cell of its own with the whole layer.", "the_layer_alone_in_rev-vdW-DF2": {"copies_by_their_bonds": {"F to 3 Ru": 8, "F to 1 Ru": 4}}, "search": "The learned potential PET-MAD began 36 scans and 80 guesses with the bonds half made, tried tops in 96 further arrangements of the spectators, and refined the lowest. DFT tried 1 of its lowest paths, and a lower one may exist. Moves between sites, of the spectators too, are taken to be faster than the step.", "known_errors": ["Against 15 barriers of small molecules on Ru, Rh, Ir and NiAl, derived from measurements (three are those of functionals that match molecular beams, one of them RPBE), the mean absolute error was 0.41 eV (46% of the mean size) in rev-vdW-DF2, 0.50 (55%) in r²SCAN+rVV10, 0.35 (39%) in optB88-vdW and 0.16 (18%) in RPBE. On average rev-vdW-DF2 put the 7 from the gas 0.56 eV (77%) too low, the 5 splittings on the surface 0.29 eV (31%) too low and the 3 recombinations 0.28 eV (22%) too high. In rev-vdW-DF2, 29 differences between them of over 0.2 eV (0.87 on average) were 58% off, and 86% had the right sign. So rev-vdW-DF2 missed our pass mark (0.2 eV and 25%, with differences under 50% off and 85% right in sign). RPBE met it. Trends between faces are barely tested. No measured case had a halogen, a precursor or a large ligand, or was on Mo or a silicide.", "That check is of clean faces. Among spectators only two values were checked, water's binding among O on Ru and CO's barrier to burning among O on Rh (with 0.44 of a layer, against the measured 0.5), and the mean absolute error was 0.18 eV (20% of the mean size) in rev-vdW-DF2, 0.33 (37%) in r²SCAN+rVV10, 0.18 (21%) in optB88-vdW and 0.27 (30%) in RPBE. These are too few for a pass.", "A lower arrangement may exist. A fragment that is no step's reactant has seldom had such a start.", "Of 161 random states and tops on covered faces, a search twice as long from another seed found one lower by over 0.1 eV for 29 (18%), by 1.12 eV at most, and only a higher one for 25. It found one for 1 of the 2 that had none.", "In 14 random cases with no spin in the narrower cells, VASP's r²SCAN+rVV10 gave the saddles' heights over their two ends within 0.008 eV of this program's on average (1.0% of their mean size), and 0.04 eV at worst."], "outcome": "The top is a saddle that was converged on DFT's forces, with a negative curvature along its mode. DFT relaxations from its two sides gave the structures before and after it. Those could stop at 0.05 eV/Å, so either may be a shelf and no true minimum.", "top_above_the_reactants_eV": {"covered": {"rev-vdW-DF2": 1.71, "r²SCAN+rVV10": 1.57, "optB88-vdW": 1.82, "RPBE": 2.29, "range": "0.72 eV, 39% of their mean size (0.25 eV without RPBE)"}, "clean": {"rev-vdW-DF2": 0.59, "r²SCAN+rVV10": 0.55, "optB88-vdW": 0.63, "RPBE": 0.9}}, "top_above_the_free_molecule_eV": {"covered": {"rev-vdW-DF2": 0.36, "r²SCAN+rVV10": 0.09, "optB88-vdW": 0.4, "RPBE": 1.8, "range": "1.71 eV, 258% of their mean size (0.31 eV without RPBE)", "signs": "agree"}, "clean": {"rev-vdW-DF2": -0.25, "r²SCAN+rVV10": -0.47, "optB88-vdW": -0.23, "RPBE": 0.72}}, "top_above_the_products_eV": {"covered": {"rev-vdW-DF2": 0.49, "r²SCAN+rVV10": 0.57, "optB88-vdW": 0.52, "RPBE": 0.48, "range": "0.09 eV, 17% of their mean size (0.08 eV without RPBE)"}, "clean": {"rev-vdW-DF2": 1.2, "r²SCAN+rVV10": 1.31, "optB88-vdW": 1.19, "RPBE": 1.06}}, "reaction_energy_eV": {"covered": {"rev-vdW-DF2": 1.22, "r²SCAN+rVV10": 1.0, "optB88-vdW": 1.3, "RPBE": 1.82, "range": "0.82 eV, 61% of their mean size (0.30 eV without RPBE)", "signs": "agree"}, "clean": {"rev-vdW-DF2": -0.61, "r²SCAN+rVV10": -0.76, "optB88-vdW": -0.56, "RPBE": -0.15}}, "rise_of_the_top_from_the_clean_face_eV": {"rev-vdW-DF2": 0.62, "r²SCAN+rVV10": 0.56, "optB88-vdW": 0.64, "RPBE": 1.08, "range": "0.52 eV, 72% of their mean size (0.08 eV without RPBE)", "signs": "agree"}, "rates": {"about": "By transition-state theory, at kT/h over the highest in free energy of the top and the two sides, with no tunnelling, diffusion or count of equivalent paths. Where two fragments meet, a constant is per site, and is to be multiplied by both coverages. The adsorbate's atoms vibrate harmonically on a rigid slab, with imaginary modes and those under 50 cm⁻¹ raised to that, which understates the entropy of what is loosely bound. They leave out the layer's own vibrations and the entropy of its arrangements.", "°C": [200, 300, 400], "forward": {"rev-vdW-DF2_zero_point_change_to_the_top_eV": -0.08, "rev-vdW-DF2_prefactor_over_the_top_at_300_°C_per_s": "5.2e+11", "log10_rate_constant_per_s": {"rev-vdW-DF2": [-5.7, -2.6, -0.5], "r²SCAN+rVV10": [-4.2, -1.4, 0.6], "optB88-vdW": [-6.8, -3.6, -1.3], "RPBE": [-11.9, -7.8, -4.9], "range": [7.7, 6.4, 5.5], "range_without_RPBE": [2.6, 2.2, 1.9]}}, "backward": {"rev-vdW-DF2_zero_point_change_to_the_top_eV": -0.03, "rev-vdW-DF2_prefactor_over_the_top_at_300_°C_per_s": "6.2e+12", "log10_rate_constant_per_s": {"rev-vdW-DF2": [7.8, 8.7, 9.3], "r²SCAN+rVV10": [7.0, 8.0, 8.7], "optB88-vdW": [7.5, 8.5, 9.2], "RPBE": [8.0, 8.8, 9.4], "range": [1.0, 0.8, 0.7], "range_without_RPBE": [0.8, 0.7, 0.6]}}, "from_the_gas": {"about": "Of an ideal gas that is trapped at every collision, and then either leaves or takes this step, on 15 sites a nm². It assumes a free way to where the path begins, which may be a ready hole in the layer, so the real chance may be orders of magnitude lower.", "collisions_per_site_and_s_at_10_Pa": [12000.0, 11000.0, 10000.0], "log10_chance_per_collision_if_the_way_in_is_free": {"rev-vdW-DF2": [-9.2, -8.5, -7.9], "r²SCAN+rVV10": [-6.3, -6.1, -5.9], "optB88-vdW": [-9.6, -8.8, -8.2], "RPBE": [-24.5, -21.1, -18.7], "range": [18.2, 15.0, 12.8], "range_without_RPBE": [3.3, 2.7, 2.3]}}}, "in_rev-vdW-DF2": {"apart": {"HCOOH*": "O to 1 Ru", "CHOH*": "C to 1 Ru", "O*": "O to 3 Ru"}, "along_the_path": {"before": {"eV_against_the_top_on_the_structures_mesh": -1.69, "parting_O1–C2_Å": 1.24, "bonded": "O to 1 Ru"}, "top": {"eV_against_the_top_on_the_structures_mesh": 0.0, "parting_O1–C2_Å": 1.58, "bonded": "O to 3 Ru; C to 1 Ru"}, "after": {"eV_against_the_top_on_the_structures_mesh": -0.45, "parting_O1–C2_Å": 2.33, "bonded": "O to 3 Ru; C to 1 Ru"}}, "at_the_top": {"bonds_to_the_slab_Å": {"O1–Ru(s)": [2.05, 2.07, 2.07], "C2–Ru(s)": [2.16]}, "own_bonds_Å": {"O1–C2": 1.58, "C2–H3": 1.1, "C2–O4": 1.27, "O4–H5": 1.04}, "bader_charge_e": -0.17, "bader_charges_e": {"O1": -0.84, "C2": 0.9, "H3": 0.21, "O4": -1.1, "H5": 0.66}, "work_function_eV": {"the_layer_alone": 7.5, "with_it": 7.18}, "wavenumbers_cm-1": "332i 161 238 301 349 409 478 594 824 975 1258 1360 1426 2495 3006", "to_the_nearest_spectators_Å": ["H5–F(l) 1.43", "H3–F(l) 1.98", "O1–F(l) 2.77"], "structure_Å": "O1 0.00 0.00 1.26; C2 -1.21 -0.55 2.13; H3 -1.77 0.33 2.47; O4 -0.91 -1.44 2.99; H5 -0.52 -2.32 2.61; Ru(s) 1.40 -0.89 0.03; Ru(s) -0.08 1.63 0.01; Ru(s) -1.41 -0.83 -0.01; F(l) 0.02 -3.43 1.89; F(l) -2.99 1.75 1.83; F(l) -0.54 2.69 1.70"}}, "doubts": ["Some of these results are doubtful; see the notes after them."], "notes_on_the_results": {"doubts": ["In rev-vdW-DF2 1 of 4 starts of CHOH* on the clean face didn't stay as they were. The lowest of those became COH* + H*, 0.90 eV below the given state, which may be short-lived."]}, "run_times": ["a search for a fragment's layers with the learned potential PET-MAD (88 atoms): 1,569 s on 16 vCPUs (AMD EPYC).", "anneals by molecular dynamics, and relaxations with a learned potential, and not DFT (76 atoms): 120 s on one shared H100.", "relaxations with a learned potential, and not DFT (76 atoms): 2 s on one shared H100.", "rev-vdW-DF2 relaxation of a slab in our DFT code, 4 runs (76 atoms): 44 to 110 s each on 16 vCPUs (AMD EPYC).", "rev-vdW-DF2 single point on a slab in our DFT code, with a search for lower electronic states, 3 runs (76 to 81 atoms): 32 to 566 s each on 16 vCPUs (AMD EPYC, Intel Xeon).", "a search for a fragment's poses with the learned potential PET-MAD (69 atoms): 489 s on 16 vCPUs (AMD EPYC).", "a search for a step's saddles with the learned potential PET-MAD, 2 runs (69 to 81 atoms): 1,108 to 4,188 s each on 16 vCPUs (AMD EPYC).", "a search for a fragment's poses among spectators with the learned potential PET-MAD (81 atoms): 557 s on 16 vCPUs (Intel Xeon).", "rev-vdW-DF2 search for a saddle and its ends in our DFT code, with the learned potential PET-MAD choosing the steps (81 atoms): 629 s on 16 vCPUs (Intel Xeon).", "r²SCAN+rVV10 single point on a slab in our DFT code, with a search for lower electronic states, 2 runs (76 to 81 atoms): 122 to 184 s each on 16 vCPUs (AMD EPYC, Intel Xeon).", "optB88-vdW single point on a slab in our DFT code, with a search for lower electronic states, 2 runs (76 to 81 atoms): 39 to 83 s each on 16 vCPUs (AMD EPYC, Intel Xeon).", "RPBE single point on a slab in our DFT code, with a search for lower electronic states, 2 runs (76 to 81 atoms): 35 to 49 s each on 16 vCPUs (AMD EPYC, Intel Xeon).", "rev-vdW-DF2 force constants of an adsorbate by finite differences in our DFT code (81 atoms): 840 s on 16 vCPUs (Intel Xeon)."]}